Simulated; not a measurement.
{"formula": "CdS", "space_group": "Fm-3m", "property": "point defect", "of": {"defect": "P on S's site"}, "method": {"name": "r²SCAN supercell at one k-point, searched from several starting structures in PBEsol, corrected for its size, and set against HSE06's band edges", "program": "VASP 6.6.1, with our DFT code for the band edges and the permittivity, and pydefect 0.10.1 for the correction", "known_error": "Twenty-four acceptors' levels were 0.26 eV from measured ones on average, and mostly too deep; formation energies were 0.5 eV off for Schottky and Frenkel pairs, nearly all in halides, and a like calculation of neutral oxygen vacancies was 0.8 eV off."}, "notes": ["The remaining notes are on the crystal's structure and ground state.", "A real form can lie above another if it is made at high pressure or temperature. DFT can also misrank two forms, as r²SCAN puts rutile above anatase, and hcp Co above bcc."], "caution": "Some of these results are doubtful; see the notes after them.", "values": {"host_band_gap_eV": 1.24, "stable_charges": null, "transition_levels": [{"charges": "+3/+1", "above_valence_band_eV": null, "below_conduction_band_eV": null}, {"charges": "+1/0", "above_valence_band_eV": null, "below_conduction_band_eV": null}, {"charges": "0/-1", "above_valence_band_eV": 0.88, "below_conduction_band_eV": 0.36}], "formation_energy_with_fermi_level_at_valence_band_top_eV": {"+3": -0.96, "+1": null, "0": 1.32, "-1": 2.2}, "formation_energy_with_fermi_level_in_mid_gap_eV": null, "growth_for_these_energies": {"favours_the_defect": "most", "chemical_potentials_from_elements_at_0_K_eV": {"P": -0.27, "S": -1.39}, "in_equilibrium_with": ["solid CdP₂ from the Materials Project", "solid Cd₃P₂ from the Materials Project"]}, "unpaired_electrons": {"+3": 0, "+1": 0, "0": 1, "-1": 0}, "capture_of_a_carrier": {"charge_before": -1, "captures": "hole", "zero_phonon_line_eV": 0.88, "relaxation_energy_eV": 0.27, "mean_phonon_energy_meV": 20, "huang_rhys_factor": 13.7, "classical_barrier_to_nonradiative_capture_eV": 0.34, "emission_peak_if_radiative_eV": 0.6, "emission_width_at_300_K_eV": 0.29}}, "measured": ["Measured on CdS (P63mc): defect level above the valence band 600 meV (for P, acceptor, deeper of two listed levels).", "Measured on CdS (P63mc): defect level above the valence band 0.6 eV (for P, acceptor).", "Measured on CdS (P63mc): defect level above the valence band 600 meV (for P, acceptor, deeper of two levels).", "Measured on CdS (P63mc): defect level above the valence band 0.6 eV (for P, acceptor, deeper of two listed levels)."], "structure": {"cell": {"a": 5.453}, "sites": [["Cd", "4a", 0, 0, 0], ["S", "4b", 0.5, 0.5, 0.5]], "relaxed_in": "r²SCAN", "starting_structure": "a calculated one from the Materials Project"}, "ground_state": {"method": "r²SCAN", "program": "our DFT code", "energy_above_hull_meV_per_atom": 80, "magnetic_order": "none"}, "notes_on_the_results": {"notes": ["Charges from +3 to −1 were calculated, in a supercell of 54 atoms whose images lie 11.6 Å apart. There, at one mean-value k-point, away from Γ, VASP relaxed 19 defect structures with PBEsol, and then, with r²SCAN, the best at each charge that the defect held. A relaxation stops, often at its first step in the second functional, once it is predicted to gain under 4 meV more in the first or 8 meV in the second, and that gain is counted. One that runs out of steps may have up to 50 meV left. The size correction (after Kumagai and Oba) uses a static permittivity of 29.", "Aligned by the mean electrostatic potential, HSE06's valence-band top lies 0.37 eV below r²SCAN's, and its conduction-band bottom 0.14 eV above r²SCAN's, whose gap is 0.72 eV with the supercell's settings. Unless it is said below, a deep level stays put while those edges move, so its depth changes by that edge's shift.", "At a charge of −1, it has 6 Cd at 2.64 to 2.67 Å, where S had 6 Cd at 2.73 Å. At a charge of 0, with one unpaired electron and 36% of the atoms' spin on one P, it has 6 Cd at 2.68 to 2.74 Å, where S had 6 Cd at 2.73 Å. At a charge of +3, it has 2 S at 2.12 to 2.15 Å and 2 Cd at 2.45 to 2.57 Å, where S had 6 Cd at 2.73 Å (of which 4 Cd are now 3.38 to 4.73 Å away), and lies 2.1 Å off the site, and one Cd atom has moved 0.9 Å off its site.", "At a charge of +1 it or the atoms near it can rearrange, but the best such structure that was found misses being stable by 0.45 eV where it comes nearest: it has 1 S at 2.30 Å and 4 Cd at 2.51 to 2.74 Å, where S had 6 Cd at 2.73 Å (of which 2 Cd are now 3.74 Å away), and lies 1.1 Å off the site.", "At a charge of −1 the defect can capture a hole from the valence-band top, which frees 0.88 eV. The atoms then move, by 2.3 amu^½ Å in mass-weighted distance, and give 0.27 eV to phonons, so the emission peaks at 0.60 eV. Of that relaxation, 0.16 eV is the correction for the cell's size, mostly for the ions' polarisation beyond it. The motion and its forces are only those within the cell. By the forces that set off that motion, the phonons' mean energy is 20 meV, and so the Huang–Rhys factor is 14. That makes the band 0.17 eV wide at half its height in the cold, and 0.29 eV at 300 K. The two states' parabolas cross 0.34 eV up, which is the classical barrier to capture without light. Any error in HSE06's gap passes into these energies. Stiff modes rule the phonons' mean energy, so the Huang–Rhys factor is a lower bound. In our tests in GaN, this method's emission peaks were 0.15 to 0.9 eV too low.", "The closed shell at a charge of +1 came out unstable beside a stable open one, from whose structure it wasn't started. So a lower form or spin of it may have been missed, and its energy and levels aren't settled. That charge may be the lowest in mid-gap, so the energy there isn't settled.", "These numbers aren't settled, and are only for information. The charges that came out stable are +3, 0 and −1. With the Fermi level at the valence-band top, the formation energy came out at 1.01 eV at a charge of +1. Counted from the valence-band top, the runs put the level (+3/0) at 0.76 eV. In mid-gap the formation energy came out at 0.90 eV.", "With the Fermi level less than 0.32 eV above the valence-band top its energy is below zero, so it would form until it had pushed the Fermi level back.", "At a charge of +3 it has moved so far that it is really an interstitial beside a vacancy. Only the nearest neighbours are listed, so longer bonds may be left out.", "The remaining notes are on the crystal's structure and ground state.", "The crystal lies 80 meV per atom above another structure of this formula, a measured one (COD 1011054) in space group P6_3mc.", "At its size, the gap in r²SCAN is typically 20 to 40% too narrow, by our tests, and can be under half the real one."]}, "run_times": {"this_property": ["Our DFT code, r²SCAN single point (2 atoms, 6×6×6 k-mesh): 4 s on 4 vCPUs (Intel Xeon Platinum 8259CL).", "Our DFT code, HSE06 single point with band energies (2 atoms, 7×7×7 k-mesh, bands at 3 k-points): 32 s on 16 vCPUs (AMD EPYC).", "Our DFT code, r²SCAN single point with band energies (2 atoms, 432 k-points, bands at 4 k-points): 4 s on 4 vCPUs (AMD EPYC).", "Our DFT code, r²SCAN DFPT Γ-point phonons, permittivity and Born charges with their ground state (2 atoms, 7×7×7 k-mesh, further k-points of its own for the field's response): 11 s on 4 vCPUs (AMD EPYC).", "pydefect, finite-size charge corrections, 20 runs: 2 to 3 s each on 4 vCPUs (AMD EPYC), summing to 45 s.", "Its runs, timed or not, include those on the perfect crystal, and any on an element, but not those behind its hull of competing phases."]}}